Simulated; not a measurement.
{"formula": "Y5Ir3", "space_group": "P6_3/mcm", "property": "plasma frequency and Fermi velocity", "method": {"name": "r²SCAN", "program": "The DFT code and BoltzTraP2 26.3.1", "known_error": "In our tests on 28 metals, its plasma frequencies missed the measured ones by 13% in the median and were mostly too high, most of all in the magnets Fe and FeSn, at 1.7 and 2.6 times the measured."}, "notes": ["BoltzTraP2 interpolated the bands from 330 irreducible k-points. The sums over the Fermi surface are at 300 K, without spin–orbit coupling. The plasma frequency is Drude's, unscreened. All electrons are taken to have one mean free path λ, which isn't calculated. Correlations that make electrons heavier are left out.", "The remaining notes are on the crystal's structure and ground state.", "A real form can lie above another if it is made at high pressure or temperature. DFT can also misrank two forms, as r²SCAN puts rutile above anatase, and hcp Co above bcc."], "structure": {"cell": {"a": 8.307, "c": 6.257}, "sites": [["Y", "4d", "1/3", "2/3", 0], ["Y", "6g", 0.2625, 0, 0.25], ["Ir", "6g", 0.6117, 0, 0.25]], "relaxed_in": "r²SCAN", "starting_structure": "a calculated one from the Materials Project"}, "values": {"plasma_frequency_eV": 2.07, "rms_fermi_velocity_1e5_m_per_s": 2.63, "resistivity_times_mean_free_path_1e-16_ohm_m2": 32.7, "lowest_plasma_frequency_eV": 1.98, "highest_plasma_frequency_eV": 2.23, "resistivity_times_mean_free_path_along_best_axis_1e-16_ohm_m2": 26.9, "resistivity_times_mean_free_path_along_worst_axis_1e-16_ohm_m2": 36.6}, "ground_state": {"method": "r²SCAN", "program": "dft", "energy_above_hull_meV_per_atom": 49, "magnetic_order": "none"}, "notes_on_the_results": {"notes": ["The plasma frequency is 1.98 eV in the ab plane and 2.23 along c, with a root mean square of 2.07. On their own k-mesh, these sums have 0.55 states per eV and atom at the Fermi level.", "The resistivity times λ is 36.6 × 10⁻¹⁶ Ω m² in the ab plane and 26.9 along c, with a harmonic mean of 32.7.", "The remaining notes are on the crystal's structure and ground state.", "The crystal lies 49 meV per atom above another structure of this formula, one from the Materials Project in space group P4/ncc."]}, "run_times": {"this_property": ["r²SCAN single point with band energies, 7 runs (16 atoms, 175 k-points): from 9 s (bands at 35 k-points) to 42 s (bands at 320 k-points) on 16 vCPUs (AMD EPYC), summing to 3.0 min.", "BoltzTraP2, band interpolation and Boltzmann transport, 4 runs (16 atoms): from 3 s (10 bands, 60 irreducible k-points) to 5 s (10 bands, 330 irreducible k-points) on 4 vCPUs (AMD EPYC), summing to 15 s.", "Together these used 50 vCPU-minutes."]}}